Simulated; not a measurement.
{"formula": "Rb2NpPu2S6", "space_group": "C2/m", "property": "electric field gradients and quadrupole couplings", "method": {"name": "r²SCAN+rVV10", "program": "dft", "known_error": "In our tests on 74 crystals, none a known magnet or with a U, 83 quadrupole couplings lay typically 10% from the measured ones, but small ones can be far off, and in four salts with nearly degenerate d orbitals Fe's Mössbauer splittings were mostly 1.6 to 3 times too large."}, "notes": ["The gradients are for atoms at rest. Vzz is the tensor's principal value of largest size. A coupling is the size of eQVzz/h, for the isotope's tabulated quadrupole moment Q (Stone, IAEA, INDC(NDS)-0833, 2021). A site's number counts its element's sites in the structure's order.", "Spin–orbit coupling is left out, which can move the gradients at and beside Np and Pu. In our tests it moved some heavy elements' by next to nothing, and Bi's in Bi₂Se₃ by over half.", "The gradients are those of the magnetic state, whose order, uneven filling of the orbitals or slight distortion can give a site a gradient or an asymmetry that the structure's symmetry forbids. Where it makes a site's atoms differ, the largest is given. An NQR line leaves out the hyperfine field of that order, which would split it.", "The remaining notes are on the crystal's structure and ground state.", "A partly filled 5f shell has several states in r²SCAN, and a calculation can end in one that is up to 0.1 eV per atom above the lowest, with another gap and another ranking of the magnetic orders.", "The ground state's moments on neptunium and plutonium are the spins alone, without the orbital moments that spin–orbit coupling brings. The real moments on neptunium and plutonium, and their order, may be quite different, or they may vanish.", "r²SCAN puts the filled 5f levels of neptunium and plutonium too high and the empty ones too low, so the real gap may be much wider than r²SCAN's.", "r²SCAN+rVV10 can choose the wrong magnetic order, or give one to a crystal that really has none."], "structure": {"cell": {"a": 7.067, "b": 12.298, "c": 8.045, "beta": 107.27}, "sites": [["Rb", "4g", 0, 0.1691, 0], ["Np", "2c", 0, 0, 0.5], ["Pu", "4h", 0, 0.3344, 0.5], ["S", "4i", 0.2601, 0, 0.3105], ["S", "8j", 0.2248, 0.1634, 0.6878]], "relaxed_in": "r²SCAN+rVV10", "starting_structure": "a calculated one from the Alexandria database"}, "values": {"sites": {"Rb": {"Vzz_1e21_V_per_m2": -4.92, "asymmetry": 0.1, "Vzz_axis": "at 42° to its shortest bond (to S)", "isotope": "87Rb", "quadrupole_coupling_size_MHz": 15.9, "highest_NQR_line_MHz": 7.95}, "Np": {"Vzz_1e21_V_per_m2": null}, "Pu": {"Vzz_1e21_V_per_m2": null}, "S1": {"Vzz_1e21_V_per_m2": 0.54, "asymmetry": 0.24, "isotope": "33S", "quadrupole_coupling_size_MHz": 0.911, "highest_NQR_line_MHz": 0.46}, "S2": {"Vzz_1e21_V_per_m2": -0.4, "asymmetry": 0.22, "isotope": "33S", "quadrupole_coupling_size_MHz": 0.677, "highest_NQR_line_MHz": 0.341}}}, "ground_state": {"method": "r²SCAN+rVV10", "program": "dft", "energy_above_hull_meV_per_atom": 6, "magnetic_order": "antiferromagnetic"}, "notes_on_the_results": {"notes": ["In 10²¹ V/m², Vzz comes out as +17.4 (asymmetry 0.10) at Np and +21.5 (asymmetry 0.13) at Pu. That isn't given as a value, since the f shell may be partly filled, and this calculation can't be relied on for which of its orbitals are filled."]}, "run_times": {"this_property": ["r²SCAN+rVV10 single point with electric field gradients (22 atoms, 75 k-points, spin-polarised): 11 min on 16 vCPUs (Intel Xeon)."]}}